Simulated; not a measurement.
{"title": "Sb dissolved in θ-TaN", "series": ["Guests in θ-TaN, between the sites", "Guests in θ-TaN, on the N site", "Guests in θ-TaN, on the Ta site", "Sb in conducting nitrides, between the sites", "Sb in conducting nitrides, on a metal's site", "Sb in conducting nitrides, on a non-metal's site"], "method": "Plane-wave PAW DFT in our DFT code, in a neutral periodic cell of the ideal crystal, of fixed size, at 0 K, with no zero-point energy or spin–orbit coupling. The learned potential PET-OMat-S 1.0 proposed starting structures, and gives none of the values. r²SCAN relaxed them with quicker settings: a 2×2×2 k-mesh, a smearing of 0.2 eV, coarser grids, larger cores for a host's late metals, and plane waves that fade out around 390 eV. r²SCAN's energies are single points at those structures, on a 6×6×6 mesh (interpolated from a coarser one) with that cutoff at 510 eV and a search for lower electronic and magnetic states, and are extrapolated from a smearing of 0.1 eV to none. PBEsol, RPBE and optB86b-vdW gave single points on the coarse mesh, with spin only where r²SCAN has moments and with those structures stretched to each one's own lattice, and take r²SCAN's correction for the mesh. Tantalum has 13 valence electrons.", "definitions": "A solution energy is that of putting one guest atom in the crystal, and is positive where that costs energy. The guest comes from rhombohedral Sb. A removed host atom goes to a reservoir at either of two limits. Each is where the host meets that pure element (body-centred cubic Ta; N₂ gas) or, if that comes first, where the other element's vacancies cost nothing. Each method has its own limits, which are named as in r²SCAN. These are outer bounds, which ignore antisites, the host's other compounds and any that the guest would form. A relaxation volume is by how much the defect would swell the crystal at a fixed shape (which the bulk modulus also assumes), from the cell's pressure. The strain energy is roughly what that swelling would take off the solution energy, and hasn't been taken off. A route's highest saddle includes the making of any vacancy, and so is its activation energy in equilibrium, along its easiest direction. Routes and sites that aren't listed aren't compared, and may be lower.", "known_errors": "These solution energies haven't been checked against measurements. Interstitials' barriers in compounds haven't been checked against measurements. In compounds, activation energies were on average 51% off the measured ones, and 9 of 10 were too high. That misses our mark for the values. In tests, a final mesh 1.6 times as dense moved 9 solution energies by 0.03 eV on average (0.9% of their size, and 0.06 eV at most). Cells of twice the size moved 15 solution energies by 0.05 eV on average (1.4% of their size, and 0.19 eV at most). VASP in our DFT code's place moved 9 solution energies by 0.01 eV on average (0.3% of their size, and 0.03 eV at most).", "doubts": ["Some of these results are doubtful; see the notes after them."], "host": {"name": "θ-TaN", "structure": "WC type", "space_group": "P-6m2 (187)", "r²SCAN lattice constants, Å": [2.936, 2.936, 2.885], "r²SCAN bulk modulus, GPa": 357, "supercell": "128 sites, at least 11.54 Å from their images", "formation energy, eV per atom": {"r²SCAN": -1.33, "PBEsol": -1.33, "RPBE": -0.94, "optB86b-vdW": -1.33}, "r²SCAN mean Bader charges, e": {"Ta": 1.66, "N": -1.66}, "r²SCAN chemical potentials, in eV from the pure elements'": {"Ta-rich": {"Ta": 0.0, "N": -2.65}, "N-rich": {"Ta": -2.65, "N": 0.0}}}, "sites": {"on the Ta site": {"solution energy, eV": {"against pure Ta": {"r²SCAN": 6.11, "PBEsol": 5.58, "RPBE": 5.52, "optB86b-vdW": 5.7}, "Ta-rich": {"r²SCAN": 6.11, "PBEsol": 5.58, "RPBE": 5.52, "optB86b-vdW": 5.7}, "N-rich": {"r²SCAN": 3.46, "PBEsol": 2.91, "RPBE": 3.63, "optB86b-vdW": 3.03}}, "agreement": "r²SCAN, PBEsol, RPBE and optB86b-vdW put its value against pure Ta from 5.52 to 6.11 eV, a spread of 10% of r²SCAN's value.", "in r²SCAN": {"guest's nearest atoms' distances, Å": {"N": [2.38, 2.38, 2.38, 2.38, 2.38, 2.38], "Ta": [2.91, 2.91, 2.93, 2.93, 2.93, 2.93, 2.93, 2.93]}, "guest's Bader charge, e": 0.85, "guest's Bader volume, Å³": 15.1, "guest's moment, μB": 0.0, "relaxation volume, Å³": 4.9, "those distances in the perfect crystal, Å": {"N": [2.23, 2.23, 2.23, 2.23, 2.23, 2.23], "Ta": [2.88, 2.88]}, "guest's distance from the site, Å": 0.0, "largest move of a host atom, Å": 0.16, "strain energy of the fixed cell, eV": 0.02, "atoms around the guest (x y z from it, Å)": "N -1.55 -0.89 -1.57; N -1.55 -0.89 1.57; N 1.55 -0.89 -1.57; N 1.55 -0.89 1.57; N 0.00 1.79 -1.57; N 0.00 1.79 1.57; Ta 0.00 0.00 -2.91; Ta 0.00 0.00 2.91; Ta -1.47 -2.53 0.00; Ta 1.47 -2.53 0.00; Ta -1.46 2.54 0.00; Ta -2.93 0.00 0.00; Ta 1.46 2.54 0.00; Ta 2.93 0.00 0.00"}}, "on the N site": {"solution energy, eV": {"against pure N": {"r²SCAN": 11.37, "PBEsol": 11.05, "RPBE": 10.17, "optB86b-vdW": 11.03}, "Ta-rich": {"r²SCAN": 8.72, "PBEsol": 8.38, "RPBE": 8.28, "optB86b-vdW": 8.36}, "N-rich": {"r²SCAN": 11.37, "PBEsol": 11.05, "RPBE": 10.17, "optB86b-vdW": 11.03}}, "agreement": "r²SCAN, PBEsol, RPBE and optB86b-vdW put its value against pure N from 10.17 to 11.37 eV, a spread of 11% of r²SCAN's value.", "in r²SCAN": {"guest's nearest atoms' distances, Å": {"Ta": [2.44, 2.44, 2.44, 2.44, 2.44, 2.44], "N": [2.97, 2.97, 2.99, 2.99, 2.99, 2.99, 2.99, 2.99]}, "guest's Bader charge, e": -0.72, "guest's Bader volume, Å³": 16.7, "guest's moment, μB": 0.0, "relaxation volume, Å³": 21.4, "those distances in the perfect crystal, Å": {"Ta": [2.23, 2.23, 2.23, 2.23, 2.23, 2.23], "N": [2.88, 2.88]}, "guest's distance from the site, Å": 0.0, "largest move of a host atom, Å": 0.22, "strain energy of the fixed cell, eV": 0.37, "atoms around the guest (x y z from it, Å)": "Ta 1.62 0.94 1.56; Ta -1.62 0.94 -1.56; Ta 0.00 -1.87 -1.56; Ta -1.62 0.93 1.56; Ta 1.62 0.94 -1.56; Ta 0.00 -1.87 1.56; N 0.00 0.00 -2.97; N 0.00 0.00 2.97; N 1.51 2.58 0.00; N -1.52 2.58 0.00; N 2.99 0.02 0.00; N -2.99 0.02 0.00; N 1.48 -2.60 0.00; N -1.48 -2.60 0.00"}}, "added, as an interstitial": {"solution energy, eV": {"r²SCAN": 14.8, "PBEsol": 14.37, "RPBE": 13.8, "optB86b-vdW": 14.26}, "agreement": "r²SCAN, PBEsol, RPBE and optB86b-vdW put it from 13.80 to 14.80 eV, a spread of 7% of r²SCAN's value.", "in r²SCAN": {"form": "The guest is on a site of N, 0.02 Å from its centre. An atom of N (2.1 Å from the guest) lies off the sites, 1.89 Å from an atom of Ta.", "guest's nearest atoms' distances, Å": {"N": [2.12], "Ta": [2.44, 2.45, 2.45, 2.46, 2.5, 2.5]}, "guest's Bader charge, e": -0.35, "guest's Bader volume, Å³": 15.9, "guest's moment, μB": 0.06, "relaxation volume, Å³": 31.0, "atoms around the guest (x y z from it, Å)": "N 1.37 -0.79 -1.42; Ta -1.62 0.93 -1.58; Ta 0.01 -1.88 1.58; Ta 1.64 0.93 1.58; Ta -1.64 0.94 1.57; Ta 1.66 1.09 -1.53; Ta -0.11 -1.98 -1.53; N 0.00 0.00 2.97; N -1.51 2.57 0.00; N -2.99 0.02 0.00; N 1.52 2.62 0.03; N -1.51 -2.63 0.03; N -0.14 0.08 -3.06; N 1.47 -2.69 0.12; N 3.07 0.08 0.12", "strain energy of the fixed cell, eV": 0.78}}}, "compared": {"Ta-rich": {"lowest of these sites": {"r²SCAN": "Ta site", "PBEsol": "Ta site", "RPBE": "Ta site", "optB86b-vdW": "Ta site"}, "each route's highest saddle over the guest on its lowest site, eV": {"as an interstitial": {"r²SCAN": 13.77, "PBEsol": 13.47, "RPBE": 12.83, "optB86b-vdW": 13.28}, "by Ta vacancies": {"r²SCAN": 6.94, "PBEsol": 7.0, "RPBE": 6.09, "optB86b-vdW": 6.89}, "by N vacancies": {"r²SCAN": 9.3, "PBEsol": 9.18, "RPBE": 8.83, "optB86b-vdW": 8.99}}, "lowest of these routes": {"r²SCAN": "by Ta vacancies", "PBEsol": "by Ta vacancies", "RPBE": "by Ta vacancies", "optB86b-vdW": "by Ta vacancies"}}, "N-rich": {"lowest of these sites": {"r²SCAN": "Ta site", "PBEsol": "Ta site", "RPBE": "Ta site", "optB86b-vdW": "Ta site"}, "each route's highest saddle over the guest on its lowest site, eV": {"as an interstitial": {"r²SCAN": 16.42, "PBEsol": 16.14, "RPBE": 14.72, "optB86b-vdW": 15.95}, "by Ta vacancies": {"r²SCAN": 4.28, "PBEsol": 4.33, "RPBE": 4.2, "optB86b-vdW": 4.22}, "by N vacancies": {"r²SCAN": 17.26, "PBEsol": 17.19, "RPBE": 14.5, "optB86b-vdW": 17.0}}, "lowest of these routes": {"r²SCAN": "by Ta vacancies", "PBEsol": "by Ta vacancies", "RPBE": "by Ta vacancies", "optB86b-vdW": "by Ta vacancies"}}}, "notes_on_the_results": {"doubts": ["The route by N vacancies has doubts, which its own record lists."]}, "run_times": ["r²SCAN relaxation of the perfect supercell, in our DFT code (128 atoms): 56 s on 16 vCPUs (AMD EPYC).", "r²SCAN single points at the full cutoff, on the fine mesh with a search for lower electronic states, and on the coarse mesh, in our DFT code (128 atoms): 532 s on 16 vCPUs (AMD EPYC).", "single points in PBEsol, RPBE, optB86b-vdW, in our DFT code (128 atoms): 117 s on 8 vCPUs (AMD EPYC).", "relaxations of a reference crystal or molecule in each functional, in our DFT code, 8 runs (1 to 6 atoms): 5 to 54 s each on 8 vCPUs (AMD EPYC).", "a search for single sites' forms with the learned potential PET-OMat-S 1.0, which only proposes structures, 2 runs (128 atoms): 59 to 76 s each on 4 vCPUs (AMD EPYC).", "r²SCAN relaxations of one site, in our DFT code, 2 runs (128 atoms): 98 to 144 s each on 8 vCPUs (AMD EPYC 9755).", "r²SCAN single points at the full cutoff, on the fine mesh with a search for lower electronic states, and on the coarse mesh, in our DFT code, 9 runs (128 to 129 atoms): 30 to 57 s each on one H100.", "single points in PBEsol, RPBE, optB86b-vdW, in our DFT code, 3 runs (128 to 129 atoms): 12 to 66 s each on one H100.", "a search for forms and paths with the learned potential PET-OMat-S 1.0, which only proposes structures, 2 runs (129 atoms): 8,186 to 9,453 s each on 8 vCPUs (AMD EPYC, Intel Xeon).", "a stretch of the search for the lowest path, which is many r²SCAN relaxations and elastic bands, in our DFT code, 2 runs (129 atoms): 1,605 to 2,560 s each on one H100.", "a search for forms and paths with the learned potential PET-MAD-S 1.6, which only proposes structures (129 atoms): 13,584 s on 8 vCPUs (AMD EPYC)."]}